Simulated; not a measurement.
{"formula": "Pb7Fe7F34", "space_group": "P-1", "property": "orbital make-up of the electronic states", "method": {"name": "r²SCAN+U (U = 2.5 eV on Fe), with Löwdin's projections of the states", "program": "our DFT code", "known_error": "In our tests on eleven compounds of Cr to Ni, VASP's U, which acts on other orbitals than our DFT code's, gave the d states 1 to 9 points more of the valence edge, in one made the lowest empty state another band's, and moved the d states' centre up by up to 0.4 eV and the anion's p down by up to 0.6 in the five where those were compared, while another choice of orbitals often changes a share by 10 to 60% of itself."}, "notes": ["Our DFT code projects the states on free atoms' orbitals, made orthogonal by Löwdin's method, and our own script averages over energy, so counts and shares are approximate.", "A shell's centre is the mean energy of the middle 80% of its filled states, over all its element's atoms, and its marks are the means around their 10% and 90% points. Its count includes its share of the bonds, so a formally empty shell has one too.", "What a shell has below the lowest energy that is counted, as in the 2s bands of N, O and F, is left out, so its count can be short.", "Energies are from the valence-band top, and states are counted down to −12 eV, or −17 for Pb 6s. A shell may have gaps between its marks, so its centre is a mean and needn't be a level. Weight in a distant band can pull a mark far out, and the centre too.", "The U lowers the filled states of the shell that it acts on and raises the empty ones, so these figures depend on its size.", "The shares of the highest filled and the lowest empty state are means over any states that are degenerate with them. Those within 0.3 eV can differ, since a flatter band nearby can outweigh that state.", "Most metals' empty p shells aren't projected on, so their neighbours' counts and shares take in part of that weight.", "These states are calculated without spin–orbit coupling, which would split Pb 6p.", "The remaining notes are on the crystal's structure and ground state.", "In our tests on five chlorides and bromides, the gap in r²SCAN with a U was up to 1.5 eV too narrow. We have tested no fluoride, whose gap may be several eV too narrow.", "r²SCAN+U can choose the wrong magnetic order, or give one to a crystal that really has none.", "With a U, an order of the d orbitals can distort a crystal far more than it really does."], "caution": "The crystal's structure or ground state is in some doubt; see the notes after the results.", "values": {"filled_shells": {"Pb 6s": {"electrons_per_atom": 1.9, "centre_eV": -6.57, "lower_mark_eV": -9.0, "upper_mark_eV": -2.7}, "Pb 6p": {"electrons_per_atom": 0.6, "centre_eV": -5.62, "lower_mark_eV": -7.0, "upper_mark_eV": -4.0}, "Fe 3d": {"electrons_per_atom": 5.6, "centre_eV": -7.19, "lower_mark_eV": -9.2, "upper_mark_eV": -2.8}, "F 2p": {"electrons_per_atom": 5.7, "centre_eV": -5.04, "lower_mark_eV": -7.2, "upper_mark_eV": -3.6}}, "shares_within_0.3_eV_of_the_valence_band_top_percent": {"Fe 3d": 94, "F 2p": 6}, "shares_within_0.3_eV_of_the_conduction_band_bottom_percent": {"Fe 3d": 92, "F 2p": 7, "Pb 6p": 1}, "shares_of_the_highest_filled_state_percent": {"Fe 3d": 94, "F 2p": 6}, "shares_of_the_lowest_empty_state_percent": {"Fe 3d": 93, "F 2p": 5, "Pb 6p": 1}, "other_spins_edge_below_the_valence_band_top_eV": 2.0, "other_spins_edge_above_the_conduction_band_bottom_eV": 0.04, "top_and_bottom_have_opposite_spins": true}, "structure": {"cell": {"a": 7.637, "b": 9.897, "c": 9.918, "alpha": 69.02, "beta": 79.93, "gamma": 79.88}, "sites": [["Pb", "1a", 0, 0, 0], ["Pb", "2i", 0.0962, 0.7389, 0.7423], ["Pb", "2i", 0.2934, 0.1613, 0.5448], ["Pb", "2i", 0.2982, 0.548, 0.1597], ["Fe", "1h", 0.5, 0.5, 0.5], ["Fe", "2i", 0.1984, 0.8639, 0.3505], ["Fe", "2i", 0.1994, 0.3544, 0.8619], ["Fe", "2i", 0.4648, 0.1663, 0.1642], ["F", "2i", 0.0026, 0.0088, 0.2605], ["F", "2i", 0.0114, 0.4925, 0.7583], ["F", "2i", 0.018, 0.2532, 0.0137], ["F", "2i", 0.0202, 0.7542, 0.4952], ["F", "2i", 0.1834, 0.7784, 0.2089], ["F", "2i", 0.1901, 0.489, 0.9639], ["F", "2i", 0.1953, 0.2097, 0.7782], ["F", "2i", 0.1957, 0.9657, 0.4827], ["F", "2i", 0.2279, 0.2505, 0.2469], ["F", "2i", 0.2979, 0.897, 0.9], ["F", "2i", 0.3202, 0.428, 0.4221], ["F", "2i", 0.3734, 0.9832, 0.2105], ["F", "2i", 0.3742, 0.4581, 0.7136], ["F", "2i", 0.3898, 0.7221, 0.4383], ["F", "2i", 0.3937, 0.2321, 0.9704], ["F", "2i", 0.4628, 0.6443, 0.8796], ["F", "2i", 0.4674, 0.8934, 0.6432]], "relaxed_in": "r²SCAN+U (U = 2.5 eV on Fe)", "starting_structure": "a measured one from the Crystallography Open Database"}, "ground_state": {"method": "r²SCAN+U", "program": "our DFT code", "energy_above_hull_meV_per_atom": 4, "magnetic_order": "ferrimagnetic", "kind_of_order_is_decided_in_this_method": false}, "notes_on_the_results": {"notes": ["The remaining notes are on the crystal's structure and ground state.", "The crystal's relaxation began in space group C2/m with 48 atoms in the primitive cell, and didn't keep that symmetry.", "The magnetic order is undecided, since the lowest states are too close to rank with confidence.", "The electrons with a U may settle in several states, and this is the lowest that a search found in this cell."]}, "run_times": {"this_property": ["Our DFT code, r²SCAN+U single point with density of states (48 atoms, 4×4×4 k-mesh, 288-point k-mesh for the density of states, spin-polarised): 11 min on 16 vCPUs (AMD EPYC)."]}}